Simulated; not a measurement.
{"formula": "Sr2Ag2AsP", "space_group": "P-6m2", "property": "elastic stiffness", "method": {"name": "r²SCAN, from the stresses under strains of about 1% with the atoms relaxed, at 0 K", "program": "dft", "known_error": "In our tests of r²SCAN on semiconductors and insulators without moments, the bulk modulus was typically 6% from the measured one (167 crystals), and the shear modulus 4%, mostly too high (57). The strained cells have tetrahedra with Blöchl's correction."}, "notes": ["The constants are the independent ones, in Voigt's notation, with x along a and y in the plane of a and b.", "The first three moduli are a polycrystal's, as Hill's means of Reuss's and Voigt's bounds, and they give the sound speeds and the Debye temperature. The hydrostatic bulk modulus is a single crystal's, in the limit of zero pressure. The minimum conductivity is Cahill's estimate of what vibrations alone would carry in the same solid fully disordered, at high temperature, and isn't the crystal's.", "An elastically stable crystal can still have unstable vibrations."], "caution": "The crystal's structure or ground state is in some doubt; see the notes after the results.", "structure": {"cell": {"a": 4.475, "c": 8.345}, "sites": [["Sr", "2g", 0, 0, 0.2467], ["Ag", "1c", "1/3", "2/3", 0], ["Ag", "1f", "2/3", "1/3", 0.5], ["As", "1d", "1/3", "2/3", 0.5], ["P", "1e", "2/3", "1/3", 0]], "relaxed_in": "r²SCAN", "starting_structure": "a calculated one from the Open Quantum Materials Database"}, "values": {"bulk_modulus_GPa": 58.4, "shear_modulus_GPa": 37.0, "young_modulus_GPa": 91.6, "poisson_ratio": 0.24, "elastically_stable": true, "elastic_constants_GPa": {"C11": 136, "C12": 48.5, "C13": 26.7, "C33": 77.1, "C44": 31.4}, "density_g_per_cm3": 5.7, "hydrostatic_bulk_modulus_GPa": 55.3, "bulk_modulus_bounds_GPa": [55.3, 61.5], "shear_modulus_bounds_GPa": [36.2, 37.8], "universal_anisotropy_index": 0.34, "bulk_over_shear_modulus": 1.58, "young_moduli_along_x_y_z_GPa": [115, 115, 69.4], "linear_compressibilities_along_x_y_z_per_TPa": [3.94, 3.94, 10.2], "longitudinal_sound_speed_km_per_s": 4.35, "transverse_sound_speed_km_per_s": 2.55, "mean_sound_speed_km_per_s": 2.82, "debye_temperature_K": 291, "minimum_lattice_thermal_conductivity_W_per_m_K": 0.63}, "ground_state": {"method": "r²SCAN", "program": "dft", "energy_above_hull_meV_per_atom": 5, "magnetic_order": "none"}, "notes_on_the_results": {"notes": ["The remaining notes are on the crystal's structure and ground state.", "In r²SCAN, a gap as narrow as this crystal's is often half the real one, or less."]}, "run_times": {"this_property": ["r²SCAN relaxation in a fixed cell for the elastic constants, 4 runs (6 atoms, 1,800 k-points): from 11 s (2 steps) to 35 s (3 steps) on 16 vCPUs (AMD EPYC), summing to 93 s."]}}